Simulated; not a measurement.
{"formula": "Zn2GeAs4", "space_group": "Pnma", "property": "electric field gradients and quadrupole couplings", "method": {"name": "r²SCAN", "program": "dft", "known_error": "In our tests on 74 crystals, 83 quadrupole couplings of various elements lay typically 10% from the measured ones, and within 25% four times in five, though small ones can be far off."}, "notes": ["The gradients are for atoms at rest. Vzz is the tensor's principal value of largest size. A coupling is the size of eQVzz/h, for the isotope's tabulated quadrupole moment Q (Stone, IAEA, INDC(NDS)-0833, 2021). A site's number counts its element's sites in the structure's order."], "structure": {"cell": {"a": 6.918, "b": 7.42, "c": 11.838}, "sites": [["Zn", "8d", 0.0913, 0.012, 0.1257], ["Ge", "4c", 0.4172, 0.25, 0.9149], ["As", "4c", 0.0761, 0.25, 0.9711], ["As", "4c", 0.1104, 0.25, 0.4124], ["As", "8d", 0.0613, 0.5079, 0.6844]], "relaxed_in": "r²SCAN", "starting_structure": "a guess, made by putting other elements into another crystal's structure, and relaxing or resizing it with learned potentials"}, "values": {"sites": {"Zn": {"Vzz_1e21_V_per_m2": 4.06, "asymmetry": 0.33, "isotope": "67Zn", "quadrupole_coupling_size_MHz": 12.0, "highest_NQR_line_MHz": 3.52}, "Ge": {"Vzz_1e21_V_per_m2": 1.63, "asymmetry": 0.55, "isotope": "73Ge", "quadrupole_coupling_size_MHz": 7.73, "highest_NQR_line_MHz": 1.26}, "As1": {"Vzz_1e21_V_per_m2": 17.8, "asymmetry": 0.12, "Vzz_axis": "towards a neighbouring Ge", "isotope": "75As", "quadrupole_coupling_size_MHz": 134, "highest_NQR_line_MHz": 67.0}, "As2": {"Vzz_1e21_V_per_m2": -14.8, "asymmetry": 0.43, "Vzz_axis": "at 38° to its shortest bond (to Ge)", "isotope": "75As", "quadrupole_coupling_size_MHz": 111, "highest_NQR_line_MHz": 57.4}, "As3": {"Vzz_1e21_V_per_m2": -17.0, "asymmetry": 0.63, "Vzz_axis": "at 89° to its shortest bond (to As)", "isotope": "75As", "quadrupole_coupling_size_MHz": 128, "highest_NQR_line_MHz": 68.1}}}, "ground_state": {"method": "r²SCAN", "program": "dft", "energy_above_hull_meV_per_atom": 59, "magnetic_order": "none"}, "notes_on_the_results": {"notes": ["By Löwdin's projections, As1's p orbital along the axis of Vzz holds 1.13 electrons, and the two across it 1.57 each on average; As2's p orbital along the axis of Vzz holds 1.30 electrons, and the two across it 0.99 each on average; As3's p orbital along the axis of Vzz holds 1.56 electrons, and the two across it 1.12 each on average. These counts move charge from anions to cations, so they compare only between sites with like neighbours, and to about 0.03 electron. In our tests such counts followed large changes of a gradient, but not always those of about 10%.", "The remaining notes are on the crystal's structure and ground state.", "At its size, the gap in r²SCAN is typically 20 to 40% too narrow, by our tests, and can be under half the real one."]}, "run_times": {"this_property": ["r²SCAN single point with electric field gradients (28 atoms, 72 k-points): 17 s on 16 vCPUs (AMD EPYC).", "r²SCAN single point (28 atoms, 72 k-points): 35 s on 16 vCPUs (AMD EPYC).", "Together these used 14 vCPU-minutes."]}}